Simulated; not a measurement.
{"formula": "La3Ni3Ga", "space_group": "Cmcm", "property": "orbital make-up of the electronic states", "method": {"name": "r²SCAN, with Löwdin's projections of the states", "program": "our DFT code", "known_error": "In our tests on 61 crystals, our DFT code and VASP agreed within 0.05 eV on a centre and 1 point on a share nine times in ten, but another choice of orbitals often changes a share by 10 to 60% of itself, and typically moves a centre by 0.1 eV, or by 0.3 for an early metal's d and 0.7 for a metal's p."}, "notes": ["Our DFT code projects the states on free atoms' orbitals, made orthogonal by Löwdin's method, and our own script averages over energy, so counts and shares are approximate.", "A shell's centre is the mean energy of the middle 80% of its filled states, over all its element's atoms, and its marks are the means around their 10% and 90% points. Its count includes its share of the bonds, so a formally empty shell has one too.", "Energies are from the Fermi level, and states are counted down to −12 eV, or −17 for La 5d, Ga 4s and Ga 4p. A shell may have gaps between its marks, so its centre is a mean and needn't be a level. Weight in a distant band can pull a mark far out, and the centre too.", "Densities of states are of both spins, and are converged to about 5%, except beside narrow peaks and in dips. Those at the Fermi level are averaged over about 0.1 eV, so beside a steep edge they take in its tail.", "The rest of the states lies in shells that aren't named, such as most elements' outer s, or in no orbital, as between the atoms. Most metals' empty p shells aren't projected on, so their neighbours' counts and shares take in part of that weight.", "The d shell of La is wide enough to take in part of the neighbours' states, so its weight in the filled states and at the Fermi level can be too high.", "The f shell of La is empty in the free atom, so its count is mixed in from other states, and its weight in the filled states and at the Fermi level depends much on the projection."], "structure": {"cell": {"a": 4.172, "b": 10.425, "c": 13.641}, "sites": [["La", "4c", 0, -0.0003, 0.25], ["La", "8f", 0, 0.2795, 0.104], ["Ni", "4c", 0, 0.6906, 0.25], ["Ni", "8f", 0, 0.4325, 0.5841], ["Ga", "4a", 0, 0, 0]], "relaxed_in": "r²SCAN", "starting_structure": "a calculated one from the Alexandria database"}, "values": {"filled_shells": {"La 5d": {"electrons_per_atom": 2.3, "centre_eV": -1.93, "lower_mark_eV": -4.5, "upper_mark_eV": -0.3}, "La 4f": {"electrons_per_atom": 0.2, "centre_eV": -1.53, "lower_mark_eV": -3.0, "upper_mark_eV": -0.2}, "Ni 3d": {"electrons_per_atom": 8.8, "centre_eV": -1.83, "lower_mark_eV": -2.6, "upper_mark_eV": -1.0}, "Ga 4s": {"electrons_per_atom": 1.2, "centre_eV": -6.7, "lower_mark_eV": -7.5, "upper_mark_eV": -3.2}, "Ga 4p": {"electrons_per_atom": 2.3, "centre_eV": -2.3, "lower_mark_eV": -4.3, "upper_mark_eV": -0.3}}, "states_at_the_fermi_level_per_eV_per_atom": 0.84, "mean_states_per_eV_per_atom_in_ranges_from_the_fermi_level": {"−1.5 to 0 eV": 1.13, "−0.3 to 0 eV": 0.86, "0 to 0.3 eV": 0.79, "0 to 1.5 eV": 0.96}, "shares_at_the_fermi_level_percent": {"La 5d": 44, "Ni 3d": 26, "Ga 4p": 13, "La 4f": 5, "the rest": 11}, "states_at_the_fermi_level_per_eV_per_atom_of_its_element": {"La 5d": 0.87, "La 4f": 0.093, "Ni 3d": 0.52, "Ga 4s": 0.028, "Ga 4p": 0.79}}, "ground_state": {"method": "r²SCAN", "program": "our DFT code", "energy_above_hull_meV_per_atom": 18, "magnetic_order": "none"}, "notes_on_the_results": {"notes": ["Within 1.5 eV of the Fermi level the density of states, per eV and atom and averaged over about 0.1 eV, is highest (2.36) at −1.30 eV. It stays above half of that from −2.83 to −1.12 eV, which reaches beyond those 1.5 eV. Within 1.5 eV of the Fermi level it is lowest (0.77) at +0.15 eV."]}, "run_times": {"this_property": ["Our DFT code, r²SCAN single point with density of states (14 atoms, 243 k-points, 1,445-point k-mesh for the density of states): 76 s on 16 vCPUs (AMD EPYC)."]}}